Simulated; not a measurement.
{"formula": "EuY3(PO4)4", "space_group": "Cm", "property": "refractive index and optical absorption", "method": {"name": "r²SCAN by independent particles, moved to HSE06's gap, without excitons, local fields, phonons or spin–orbit coupling", "program": "dft", "known_error": "We have no test on magnets, and in our tests on 54 other crystals with direct gaps over 1.2 eV, it missed the refractive index measured below the gap by 3% on average."}, "notes": ["Spin–orbit coupling, which is left out, splits a partly filled f shell, and may change the gap and this spectrum markedly.", "The onsets share the error of HSE06's gap. We have no test on trivalent europium, whose empty 4f level may set the gap, and in our tests on three chalcogenides of divalent europium, whose gaps start from 4f levels, HSE06 was 1 to 1.5 eV narrower than the measured gap.", "The remaining notes are on the crystal's structure and ground state.", "r²SCAN puts Eu's filled 4f levels too high, which narrows the gap of a compound of divalent Eu or closes it, and its volume can be 5% too small. It also binds trivalent Eu too weakly, by about 0.6 eV for each Eu atom beyond its usual error, in our test against measurement.", "Beside the open 4f shell of trivalent Ce, Eu or Yb, the gap in r²SCAN usually opens at the 4f levels, and was 4 to 8 times too narrow in our tests on five oxides.", "r²SCAN can choose the wrong magnetic order, or give one to a crystal that really has none."], "caution": "Some of these results are doubtful; see the notes after them.", "structure": {"cell": {"a": 9.204, "b": 6.937, "c": 9.204, "beta": 97.84}, "sites": [["Eu", "2a", 0, 0, -0.0009], ["Y", "2a", 0.1255, 0, 0.6238], ["Y", "2a", 0.5004, 0, 0.4996], ["Y", "2a", 0.6256, 0, 0.1256], ["P", "2a", 0.2522, 0, 0.2511], ["P", "2a", 0.3767, 0, 0.8728], ["P", "2a", 0.7485, 0, 0.748], ["P", "2a", 0.8743, 0, 0.3765], ["O", "2a", 0.2104, 0, 0.8792], ["O", "2a", 0.2441, 0, 0.4174], ["O", "2a", 0.3842, 0, 0.7066], ["O", "2a", 0.4187, 0, 0.2434], ["O", "2a", 0.708, 0, 0.384], ["O", "2a", 0.7399, 0, 0.9142], ["O", "2a", 0.8809, 0, 0.2101], ["O", "2a", 0.9146, 0, 0.7391], ["O", "4b", 0.1694, 0.3256, 0.6689], ["O", "4b", 0.1739, 0.1751, 0.1727], ["O", "4b", 0.4559, 0.1726, 0.9536], ["O", "4b", 0.4545, 0.3261, 0.4552]], "relaxed_in": "r²SCAN", "starting_structure": "a guess, made by putting other elements into another crystal's structure, and relaxing or resizing it with learned potentials"}, "values": {"refractive_index_at_long_wavelengths": 1.69, "electronic_permittivity": 2.85, "refractive_index_at_589_nm": 1.7, "refractive_index_at_589_nm_by_polarisation": {"at 44° from b": 1.67, "at 46° from b": 1.67, "at 49° from a": 1.77}, "birefringence_at_long_wavelengths": 0.088, "birefringence_at_589_nm": 0.097, "abbe_number": 60, "onset_of_direct_absorption_at_1_per_μm_eV": 3.56, "onset_above_band_gap_eV": 0.0, "onset_of_direct_absorption_at_10_per_μm_eV": 9.52, "direct_absorption_at_589_nm_per_μm": 0, "efficiency_of_an_ideal_solar_cell_0.5_μm_thick_by_direct_absorption_percent": 0.9}, "ground_state": {"method": "r²SCAN", "program": "dft", "energy_above_hull_meV_per_atom": 3, "magnetic_order": "antiferromagnetic"}, "notes_on_the_results": {"notes": ["Every transition is moved up by 2.78 eV, which makes the least direct gap 3.55 eV, as in HSE06. That is also its band gap. The calculated cell, of 48 atoms, is nearly 4 copies of a smaller one, whose bands it folds together, so the least direct gap here may be an indirect gap of that smaller cell.", "The transition across r²SCAN's least direct gap is forbidden or nearly so: its Kane energy 2|p|²/m is under 0.01 eV. No transition at that point up to 3.0 eV higher has a mean Kane energy of 1 eV.", "Some polarisation reaches 1 per μm at 3.55 eV, and at 5.00 eV all of them do, a spread of 1.44 eV. The first polarisation lies at 37° from a and the last at 35° from b, 89° apart. In between, the strongest absorption falls back to 1.6 per μm, at 3.71 eV.", "Up to 11 eV, the mean ε₂, smoothed by 0.1 eV, has peaks of 0.24 at 3.9 eV and 1.8 at 10.0 eV.", "The shift exceeds the gap that it corrects, so the strength of the absorption near the edge is uncertain. Where that absorption is strong, the index is uncertain too, even at long wavelengths. In a magnet one shift for all transitions is crude, and those within an ion's own shell, which colour many such crystals, are missing. Its magnetic order, with its orbitals, has less symmetry than the given structure, and so adds to any difference between polarisations. Domains, or warmth, would average that part out. r²SCAN misplaces the f levels of Eu, so the transitions from or to them are unreliable.", "The remaining notes are on the crystal's structure and ground state.", "Its Eu has a moment of about 6 μB, which marks it as trivalent, or nearly so. The real trivalent ion has no moment in its ground state, since its orbital moment, which is left out here, cancels its spin. r²SCAN also puts its one empty majority-spin 4f level at or just above the Fermi level, which closes any real gap or makes it far too narrow.", "In its magnetic order, a distortion shifts atoms by up to 0.02 Å, which is averaged out in the structure that is given."]}, "run_times": {"this_property": ["HSE06 single point with band energies (48 atoms, 16 k-points, bands at 6 k-points, spin-polarised): 3.9 min on 32 vCPUs (Intel Xeon).", "r²SCAN single point with independent-particle optics (48 atoms, 64 k-points, 32-point k-mesh for the optics, 351 bands, k·p interpolation between the k-points, spin-polarised): 3.3 min on 16 vCPUs (AMD EPYC).", "r²SCAN single point with independent-particle optics, with its SCF unconverged (48 atoms, 64 k-points, 1 k-point for the optics, 114 empty bands, spin-polarised): 12 min on 16 vCPUs (AMD EPYC).", "r²SCAN single point with independent-particle optics (48 atoms, 64 k-points, 1 k-point for the optics, 114 empty bands, spin-polarised): 18 min on 32 vCPUs (Intel Xeon).", "Together these used 15 vCPU-hours."]}}